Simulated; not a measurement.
{"formula": "LiIBr5", "space_group": "P-1", "property": "relaxed structure and formation energy", "method": {"name": "r²SCAN+rVV10", "program": "dft"}, "notes": ["A learned potential took the relaxation's first steps, and DFT finished it. No distortion of lower symmetry was looked for, except any that an order of spins or orbitals brings, so the crystal may be unstable against one.", "The values with spin–orbit coupling rest on a further run, with no atom moved. All the others leave it out.", "The hull is built from a list of measured and predicted phases of these elements, in the same method. Most of those were relaxed by a learned potential and then loosely by DFT, which in a few left the potential's cell as it was.", "A label such as Li1 counts that element's sites, in the structure's order.", "The formation energy is relative to bcc Li, solid I₂ and solid Br₂.", "Our list of phases has no other structure of this formula, so none was compared.", "The gap of a halide in r²SCAN+rVV10 is typically 25 to 35% too narrow, by our tests."], "caution": "Some of these results are doubtful; see the notes after them.", "values": {"formation_energy_eV_per_atom": -0.461, "energy_above_hull_meV_per_atom": 60, "cohesive_energy_eV_per_atom": 1.96, "band_gap_eV": 1.54, "gap_is_direct": false, "least_direct_gap_eV": 1.69, "density_g_per_cm3": 3.91, "volume_Å3_per_atom": 32.39, "magnetic_order": "none", "formation_energy_with_spin_orbit_eV_per_atom": -0.46, "band_gap_with_spin_orbit_eV": 1.5, "least_direct_gap_with_spin_orbit_eV": 1.64, "dimensions_of_bonding": 3, "is_polar": false, "nearest_neighbours_Å": {"Br–Br": 2.45, "Li–Br": 2.56, "I–Br": 2.58}, "neighbours": {"Li1": "6 Br (2 at 2.61, 2 at 2.79 and 2 at 2.93 Å)", "Li2": "6 Br (2 at 2.56, 2 at 2.71 and 2 at 3.37 Å)", "I": "4 Br (3 at 2.58 to 2.72 and 1 at 3.07 Å)", "Br1": "1 I at 2.58 Å, 1 Li at 2.93 Å and 1 Br at 3.02 Å", "Br2": "1 I at 2.72 Å and 2 Li at 2.79 and 3.37 Å", "Br3": "2 Li at 2.56 and 2.61 Å (101° apart) and 2 Br at 2.92 and 3.02 Å", "Br4": "1 I at 2.64 Å and 1 Li at 2.71 Å", "Br5": "2 Br at 2.45 and 2.92 Å and 1 I at 3.07 Å"}, "shortest_distances_of_other_pairs_Å": {"Li–Li": 3.99}, "lowest_mixture_of_other_formulas": [{"formula": "IBr3", "space_group": "P-1", "share_of_atoms": 0.571, "formation_energy_eV_per_atom": -0.043, "structure_is_by_analogy": true}, {"formula": "LiBr", "space_group": "Fm-3m", "share_of_atoms": 0.286, "formation_energy_eV_per_atom": -1.736, "structure_is_from": "the Materials Project"}, {"formula": "Br2", "share_of_atoms": 0.143}], "energy_above_that_mixture_meV_per_atom": 60}, "structure": {"cell": {"a": 7.986, "b": 7.811, "c": 7.99, "alpha": 91.53, "beta": 90.97, "gamma": 114.41}, "sites": [["Li", "1a", 0, 0, 0], ["Li", "1d", 0.5, 0, 0], ["I", "2i", 0.1415, 0.5344, 0.2791], ["Br", "2i", 0.1025, 0.3505, 0.821], ["Br", "2i", 0.1185, 0.8259, 0.7487], ["Br", "2i", 0.347, 0.2286, 0.0333], ["Br", "2i", 0.3947, 0.8839, 0.3127], ["Br", "2i", 0.448, 0.4091, 0.3673]], "relaxed_in": "r²SCAN+rVV10", "before_relaxation": {"source": "a calculated one from the Alexandria database", "space_group": "P-1", "cell": {"a": 7.787, "b": 8.07, "c": 9.706, "alpha": 99.07, "beta": 98.26, "gamma": 114.06}, "sites": [["Li", "1a", 0, 0, 0], ["Li", "1d", 0.5, 0, 0], ["I", "2i", 0.1566, 0.5798, 0.2532], ["Br", "2i", 0.1025, 0.3244, 0.8692], ["Br", "2i", 0.1208, 0.7846, 0.7891], ["Br", "2i", 0.3578, 0.2378, 0.0603], ["Br", "2i", 0.4477, 0.9131, 0.2807], ["Br", "2i", 0.4573, 0.4253, 0.3724]]}}, "notes_on_the_results": {"notes": ["The crystal's relaxation moved far from the starting structure.", "Through its 6 Br, each Li shares edges with 2 Li, and corners with 4 I. Through its 4 Br, I shares corners with 4 Li.", "No moments survive from a start with parallel spins.", "The band gap is indirect, from the zone-boundary point k = (0.5, −0.5, 0.5) to the zone-boundary point k = (0, 0.5, 0). The least direct gap lies at a point near k = (−0.15, 0.01, 0.27). Here k is in the reciprocal axes of the conventional cell."], "on_the_method": {"known_error": "On compounds with a large volume per atom in our tests, it missed measured formation enthalpies by 0.06 eV per atom and volumes by 1.7% on average. Its competing phases and elements may have used any of our builds. Put on one zero, their energies agreed within 0.13 meV per atom in nine of ten, but about one magnetic run in fifty ended in another state."}}, "run_times": {"relaxation_and_ground_state": ["The learned potential PET-MAD, first guess at the structure, which DFT may not use (14 atoms): 11 s on 4 vCPUs (AMD EPYC).", "r²SCAN+rVV10 single point (14 atoms, 18 k-points, spin-polarised): 4 s on 16 vCPUs (AMD EPYC).", "r²SCAN+rVV10 single point (14 atoms, 3×3×3 k-mesh): 7 s on 4 vCPUs (AMD EPYC).", "r²SCAN+rVV10 relaxation, 3 runs (14 atoms): from 7 s (3×3×3 k-mesh, 7 steps) to 22 s (18 k-points, 21 steps) on 16 vCPUs, summing to 45 s.", "r²SCAN+rVV10 single point with band energies, 3 runs (14 atoms, 3×3×3 k-mesh): from 4 s (bands at 15 k-points) to 9 s (bands at 105 k-points) on 16 vCPUs, summing to 18 s.", "r²SCAN+rVV10+SOC single point with band energies (14 atoms, 3×3×3 k-mesh, bands at 13 k-points): 19 s on 16 vCPUs (Intel Xeon).", "Together these used 24 vCPU-minutes."]}}